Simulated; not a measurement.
{"property": "segregation of a dopant, solute or vacancy to a planar fault", "host": "Cu", "host_structure": "fcc", "fault": "extrinsic stacking fault on (1 1 1)", "guest": "Nb on a site of Cu", "series": ["Guests on sites of Cu at the extrinsic stacking fault on (1 1 1) in fcc Cu"], "definition": "A segregation energy is that of the cell with the guest at a site, less that with it at the reference, 12.4 Å from the fault's middle. A negative one means that the fault binds the guest.", "method": "r²SCAN in our DFT code, with plane waves and PAW, in a fixed periodic cell of 156 sites, in which the faults lie 27 Å apart and the guest 8.8 Å from its images. The learned potential PET-MAD, which knows no charge, relaxed 15 starts, with the guest or its neighbours pushed off each site. r²SCAN relaxed every atom, from each ideal site, keeping each start's symmetry. The plane waves faded out smoothly about a cutoff of 450 eV, with Gaussian smearing of 0.2 eV, and energies are taken to zero width. It was relaxed on 4×4×1 k-points, and its energy is on 7×7×2. Our DFT code's search for lower electronic states ran on each final structure, on the coarser mesh, and included magnetic ones. PBEsol and RPBE repeated the main sites as single points on r²SCAN's structures, at 360 and 360 eV. The structures were scaled by 0.997 for PBEsol and 1.027 for RPBE, which brings the pure host to that functional's own volume. As one of a random few per cent, r²SCAN's single points were repeated in VASP 6.6.1, at 520 eV and from our DFT code's moments, on the coarser mesh and with our DFT code's change to the finer one added. There is no spin–orbit coupling, and no vibration or temperature. Neighbours are listed out to 3.08 Å, or to 1.22 times the nearest one's distance if that is more.", "known_errors": "No segregation energy has been checked directly. The changes that they imply in an intrinsic fault's energy missed their check against four measured alloys of Cu and Ag, with 5 to 10% of solute: all fell, as measured, but the median error was 75% (8 mJ/m²), and the three of Cu fell too far. Wider or longer cells, or denser k-meshes, moved the energies of ten substitutional solutes in nonmagnetic elemental metals by 0.005 eV (5%) on average, and at most by 0.02. Larger cells weren't tried in compounds. A search with three times the starts and no symmetry changed one of 13 cases drawn at random, none of them an interstitial, by over 0.01 eV. That was Ni in TiN, by 0.06, which can leave its site in several directions. A metal's expansion is an estimate, corrected by the finer mesh's stress and a guessed stiffness, and can differ by 0.05 Å from its relaxed structure's.", "segregation_energy_on_the_site_nearest_the_fault's_middle_eV": {"r2SCAN": -0.031, "PBEsol": -0.027, "RPBE": -0.021, "r2SCAN in VASP": -0.021}, "agreement": "The methods agree on the sign. They span 0.01, or 40% of their mean size.", "sites": [{"height_ang": 0.0, "segregation_energy_eV": {"r2SCAN": -0.031, "PBEsol": -0.027, "RPBE": -0.021, "r2SCAN in VASP": -0.021}, "r2SCAN": {"without_the_guest": {"stacking": "cubic", "neighbours_ang": "12 Cu at 2.529", "bader_charge_e": 0.0}, "neighbours_ang": "6 Cu at 2.586, 6 Cu at 2.603", "move_off_the_site_ang": 0.0, "bader_charge_e": 1.11, "segregation_on_the_coarser_mesh_eV": 0.0}}, {"height_ang": -2.07, "segregation_energy_eV": {"r2SCAN": 0.035, "PBEsol": 0.028, "RPBE": 0.032, "r2SCAN in VASP": 0.043}, "r2SCAN": {"without_the_guest": {"stacking": "hexagonal", "neighbours_ang": "12 Cu at 2.530", "bader_charge_e": 0.0}, "neighbours_ang": "6 Cu at 2.586, 6 Cu at 2.611", "move_off_the_site_ang": 0.0, "bader_charge_e": 1.11, "segregation_on_the_coarser_mesh_eV": 0.074}}, {"height_ang": -4.14, "segregation_energy_eV": {"r2SCAN": -0.025}, "r2SCAN": {"without_the_guest": {"stacking": "cubic", "neighbours_ang": "9 Cu at 2.528, 3 Cu at 2.532", "bader_charge_e": 0.0}, "neighbours_ang": "6 Cu at 2.586, 3 Cu at 2.599, 3 Cu at 2.606", "move_off_the_site_ang": 0.01, "bader_charge_e": 1.1, "segregation_on_the_coarser_mesh_eV": -0.012}}, {"height_ang": -10.33, "segregation_energy_eV": {"r2SCAN": -0.002}, "r2SCAN": {"without_the_guest": {"stacking": "cubic", "neighbours_ang": "12 Cu at 2.528", "bader_charge_e": 0.0}, "neighbours_ang": "6 Cu at 2.586, 6 Cu at 2.602", "move_off_the_site_ang": 0.0, "bader_charge_e": 1.1, "segregation_on_the_coarser_mesh_eV": -0.005}}, {"height_ang": -12.39, "role": "the reference", "stands_at_eV": 0.0, "r2SCAN": {"without_the_guest": {"stacking": "cubic", "neighbours_ang": "12 Cu at 2.528", "bader_charge_e": 0.0}, "neighbours_ang": "6 Cu at 2.586, 6 Cu at 2.602", "move_off_the_site_ang": 0.0, "bader_charge_e": 1.1}}], "change_in_the_fault's_energy_for_each_percent_of_those_sites_mJ_per_m2": {"about": "It's an estimate for dilute guests spread at random, with no segregation. One part sums the energies on the 5 atomic planes of Cu nearest the fault, and is uncertain by about 0.7, from the reference alone. The other is from the fault's own stress, as each per cent changes the lattice by +0.238%, taken as alike along all axes.", "r2SCAN": 0.4, "its_parts": {"from_the_sites": -0.3, "from_the_lattice": 0.8}}, "relaxation_volume_at_the_reference_from_the_cell's_pressure_r2SCAN_ang3": 8.2, "clean_fault_r2SCAN": {"energy_mJ_per_m2": 52.7, "expansion_along_the_normal_ang": 0.01, "volume_for_each_site_ang3": 11.43}, "perfect_crystal_r2SCAN": {"space_group": "Fm-3m (225)", "unstrained_cell_to_which_the_indices_refer": {"a_ang": 3.576, "b_ang": 3.576, "c_ang": 3.576, "alpha": 90.0, "beta": 90.0, "gamma": 90.0}, "bulk_modulus_at_fixed_shape_and_sites_GPa": 162}, "structures_r2SCAN": {"about": "The atoms are those nearest the guest, in Å from it, with z along the fault's normal.", "cell_ang": [[7.585, -4.379, 0.0], [0.0, 8.759, 0.0], [0.0, 0.0, 26.848]], "at_a_height_of_0.0_ang": ["Nb 0.000 0.000 0.000", "Cu 1.293 2.239 0.000", "Cu 2.586 0.000 0.000", "Cu -1.293 -2.239 0.000", "Cu 1.293 -2.239 0.000", "Cu -2.586 0.000 0.000", "Cu -1.293 2.239 0.000", "Cu -1.298 -0.749 -2.128", "Cu 0.000 1.499 -2.128", "Cu -1.298 0.749 2.128", "Cu 1.298 -0.749 -2.128", "Cu 0.000 -1.499 2.128", "Cu 1.298 0.749 2.128", "Cu -2.516 -1.452 2.077", "Cu 2.516 1.452 -2.077", "Cu 2.516 -1.452 2.077", "Cu 0.000 -2.905 -2.077", "Cu 0.000 2.905 2.077", "Cu -2.516 1.452 -2.077", "Cu 0.000 0.000 -4.158", "Cu 0.000 0.000 4.158", "Cu 3.793 2.190 0.000", "Cu 0.000 4.379 0.000", "Cu 3.793 -2.190 0.000", "Cu -1.264 3.665 -2.080", "Cu -2.542 2.927 2.080", "Cu 2.542 -2.927 -2.080", "Cu 1.264 -3.665 2.080"], "at_the_reference": ["Nb 0.000 0.000 0.000", "Cu 1.293 2.240 0.000", "Cu 2.586 0.000 0.000", "Cu -1.293 -2.240 0.000", "Cu 1.293 -2.240 0.000", "Cu -2.586 0.000 0.000", "Cu -1.293 2.240 0.000", "Cu 1.296 0.748 -2.128", "Cu -1.296 -0.748 2.129", "Cu 1.296 -0.748 2.129", "Cu 0.000 -1.497 -2.128", "Cu 0.000 1.497 2.129", "Cu -1.296 0.748 -2.128", "Cu 2.516 1.453 2.069", "Cu -2.516 -1.453 -2.069", "Cu 0.000 -2.905 2.069", "Cu 2.516 -1.453 -2.069", "Cu -2.516 1.453 2.069", "Cu 0.000 2.905 -2.069", "Cu 3.792 2.190 0.000", "Cu 0.000 -4.379 0.000", "Cu -3.792 2.190 0.000", "Cu 2.544 -2.927 2.079", "Cu 1.263 -3.667 -2.080", "Cu -1.263 3.667 2.079", "Cu -2.544 2.927 -2.080", "Cu 1.264 0.730 4.160", "Cu -1.264 -0.730 -4.160", "Cu 0.000 -1.460 4.160", "Cu 1.264 -0.730 -4.160"]}, "run_times": ["r²SCAN relaxation of the perfect crystal, in our DFT code (1 atoms): 12 s on 8 vCPUs (AMD EPYC).", "r²SCAN relaxation of a fault, with single points of it and of the perfect crystal, in our DFT code (13 atoms): 270 s on 16 vCPUs (AMD EPYC).", "a search of a guest's sites and forms on the learned potential PET-MAD (156 atoms): 71 s on 16 vCPUs (Intel Xeon).", "r²SCAN runs of the wide cell without a guest, in our DFT code, 2 runs (156 atoms): 147 to 492 s each on 16 vCPUs (Intel Xeon).", "r²SCAN relaxation and single point of a guest at one site, in our DFT code, 5 runs (156 atoms): 1,300 to 3,583 s each on 16 vCPUs (AMD EPYC, Intel Xeon, Intel Xeon 6975P-C).", "PBEsol search for the perfect crystal's volume, in our DFT code (1 atoms): 4 s on 8 vCPUs (AMD EPYC).", "PBEsol single points on r²SCAN's structures, in our DFT code, 3 runs (156 atoms): 879 to 1,394 s each on 16 vCPUs (Intel Xeon).", "RPBE search for the perfect crystal's volume, in our DFT code (1 atoms): 6 s on 8 vCPUs (AMD EPYC).", "RPBE single points on r²SCAN's structures, in our DFT code, 3 runs (156 atoms): 515 to 1,051 s each on 16 vCPUs (AMD EPYC 9755, Intel Xeon)."]}